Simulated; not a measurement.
{"step": "CHCCHCHCHC* → CCHCHCHC* + CH*", "face": "Ir(111)", "about": "Part of a network of reactions for the thermal atomic layer deposition of Ir on itself. The slab was cut from the crystal at rev-vdW-DF2's lattice (a = 3.859 Å), and is 11.1 Å thick, with its lowest 67% of atoms held. In rev-vdW-DF2's tests of this slab with Cl, CO and an adatom, a finer k-mesh than the energies' moved an energy of adsorption by up to 0.02 eV (1.0%), a wider cell (where the site was the same) by 0.05 eV (2.3%), and more held layers by 0.06 eV (2.9%), where the percentages are of those energies' mean size.", "method": "Plane-wave PAW DFT in our DFT code. rev-vdW-DF2 made the structures and vibrations, from starts that learned potentials proposed, and r²SCAN+rVV10, optB88-vdW and RPBE are single points on those structures. optB88-vdW is close kin to rev-vdW-DF2, so their agreement shows little, and RPBE has no dispersion, so it binds large fragments too weakly. A star marks what is adsorbed. Each fragment is alone in its cell on a clean face, where a film that grows is crowded and rough. Energies are electronic, with no zero-point energy unless they say so. The slab is Ir96, with its lowest 64 atoms held, in a cell of 1.03 nm² by 30 Å, with a dipole correction. Its k-mesh is 2×2 shifted for structures and 3×3 shifted for energies, which are extrapolated from a Gaussian smearing of 0.2 eV. Each energy had a search for lower electronic states. rev-vdW-DF2's also tested for a magnet, and the other methods have spin only where it found one. Wavenumbers are with the slab held still, so by the reduced mass the stretch of a bond to one of its atoms is too low, by up to about half where that atom is much the lighter. Reactants and products are each at their lowest found, and apart, from runs that aren't among those timed here. Atoms count as bonded within 1.22 times the sum of their covalent radii plus 0.1 Å, and hollows of different stacking aren't told apart.", "search": "The learned potential PET-MAD began 18 scans and 40 guesses with the bonds half made, and refined the lowest, which it also tried at 24 other places. Another learned potential climbed from 32 copies of the lowest tops. DFT tried 2 of the lowest paths, and a lower one may exist. Moves between sites and conformers are taken to be faster than the step. One calculator jumped between all these structures, which is the likely cause of any warning on its trajectory's energy.", "known_errors": ["Against 15 barriers of small molecules on Ru, Rh, Ir and NiAl, derived from measurements (three are those of functionals that match molecular beams, one of them RPBE), the mean absolute error was 0.41 eV (46% of the mean size) in rev-vdW-DF2, 0.50 (55%) in r²SCAN+rVV10, 0.35 (39%) in optB88-vdW and 0.16 (18%) in RPBE. On average rev-vdW-DF2 put the 7 from the gas 0.56 eV (77%) too low, the 5 splittings on the surface 0.29 eV (31%) too low and the 3 recombinations 0.28 eV (22%) too high. In rev-vdW-DF2, 29 differences between them of over 0.2 eV (0.87 on average) were 58% off, and 86% had the right sign. So rev-vdW-DF2 missed our pass mark (0.2 eV and 25%, with differences under 50% off and 85% right in sign). RPBE met it. Trends between faces are barely tested. No measured case had a halogen, a precursor or a large ligand, or was on Mo or a silicide.", "A random 162 steps were searched again on PET-MAD alone, about three times as hard and from another seed. In rev-vdW-DF2 its top was over 0.1 eV lower (about 14% of a typical barrier) in 24, and that much higher in 11. Only 10 of the lower ones were converged saddles that lead to the products, and those were at most 0.5 eV lower.", "As a test of the program alone, VASP made r²SCAN+rVV10 single points on the same structures for 1099 steps of smaller fragments without spin. Its barriers differed from our DFT code's by a mean 0.004 eV (0.6% of their mean size), and by at most 0.03."], "outcome": "The top is a saddle that was converged on DFT's forces, with a negative curvature along its mode. DFT relaxations from its two sides gave the structures before and after it. Those could stop at 0.05 eV/Å, so either may be a shelf and no true minimum.", "top_above_the_reactants_eV": {"rev-vdW-DF2": 0.99, "r²SCAN+rVV10": 1.14, "optB88-vdW": 0.91, "RPBE": 0.73, "range": "0.41 eV, 44% of their mean size (0.23 eV without RPBE)"}, "reaction_energy_eV": {"rev-vdW-DF2": -0.52, "r²SCAN+rVV10": -0.56, "optB88-vdW": -0.55, "RPBE": -0.63, "range": "0.11 eV, 19% of their mean size (0.04 eV without RPBE)", "signs": "agree"}, "rates": {"about": "By transition-state theory, at kT/h over the highest in free energy of the top and the two sides, with no tunnelling, diffusion or count of equivalent paths. Where two fragments meet, a constant is per site, and is to be multiplied by both coverages. The adsorbate's atoms vibrate harmonically on a rigid slab, with imaginary modes and those under 50 cm⁻¹ raised to that, which understates the entropy of what is loosely bound.", "°C": [200, 300, 400], "forward": {"rev-vdW-DF2_zero_point_change_to_the_top_eV": -0.09, "rev-vdW-DF2_prefactor_over_the_top_at_300_°C_per_s": "5.3e+13", "log10_rate_constant_per_s": {"rev-vdW-DF2": [3.9, 5.7, 7.0], "r²SCAN+rVV10": [2.4, 4.5, 5.9], "optB88-vdW": [4.9, 6.5, 7.7], "RPBE": [6.8, 8.1, 9.0], "range": [4.4, 3.6, 3.1], "range_without_RPBE": [2.5, 2.0, 1.8]}}, "backward": {"rev-vdW-DF2_zero_point_change_to_the_top_eV": -0.02, "rev-vdW-DF2_prefactor_over_the_top_at_300_°C_per_s": "5.8e+12", "log10_rate_constant_per_s": {"rev-vdW-DF2": [-3.2, -0.4, 1.6], "r²SCAN+rVV10": [-5.2, -2.0, 0.2], "optB88-vdW": [-2.6, 0.1, 2.0], "RPBE": [-1.5, 1.0, 2.8], "range": [3.7, 3.0, 2.6], "range_without_RPBE": [2.6, 2.1, 1.8]}}}, "in_rev-vdW-DF2": {"apart": {"CHCCHCHCHC*": "C to 3 Ir; C to 1 Ir (×3); C to 2 Ir (×2)", "CH*": "C to 3 Ir", "CCHCHCHC*": "C to 3 Ir (×2)"}, "along_the_path": {"before": {"eV_against_the_top_on_the_structures_mesh": -0.74, "parting_C8–C9_Å": 1.42, "bonded": "C to 3 Ir; C to 1 Ir; C to 2 Ir (×2)"}, "top": {"eV_against_the_top_on_the_structures_mesh": 0.0, "parting_C8–C9_Å": 1.83, "bonded": "C to 3 Ir (×2); C to 2 Ir"}, "after": {"eV_against_the_top_on_the_structures_mesh": -1.33, "parting_C8–C9_Å": 2.88, "bonded": "C to 3 Ir (×3)"}}, "at_the_top": {"bonds_to_the_slab_Å": {"C1–Ir(s)": [2.02, 2.03, 2.09], "C8–Ir(s)": [2.01, 2.06], "C9–Ir(s)": [2.01, 2.07, 2.22]}, "own_bonds_Å": {"C1–C2": 1.41, "C2–C4": 1.39, "C4–C6": 1.41, "C6–C8": 1.39, "C8–C9": 1.83}, "bader_charge_e": -0.73, "bader_charges_e": {"C1": -0.37, "C2": 0.01, "C4": 0.01, "C6": 0.02, "C8": -0.26, "C9": -0.38}, "work_function_eV": {"clean": 5.75, "with_it": 4.76}, "d_band_centre_of_the_bonded_atoms_when_clean_eV": -2.13, "largest_move_of_a_slab_atom_Å": 0.17, "wavenumbers_cm-1": "511i 84 167 207 299 370 397 447 453 497 534 590 622 698 771 820 832 917 935 1004 1153 1189 1231 1329 1437 1472 3020 3042 3055 3077", "structure_Å": "C1 0.00 0.00 1.35; C2 -0.25 0.01 2.74; H3 -0.15 -0.94 3.28; C4 -0.65 1.14 3.45; H5 -0.87 1.00 4.52; C6 -0.85 2.43 2.94; H7 -1.22 3.20 3.63; C8 -0.60 2.79 1.62; C9 0.07 4.49 1.39; H10 0.12 4.89 2.41; Ir(s) -1.43 -0.83 0.07; Ir(s) 1.36 -0.83 0.09; Ir(s) -0.01 1.59 0.12; Ir(s) -1.48 3.93 0.14; Ir(s) 1.45 3.88 0.07; Ir(s) -0.02 6.27 0.06"}}, "run_times": ["a search for a fragment's poses with the learned potential PET-MAD (106 atoms): 852 s on 16 vCPUs (AMD EPYC).", "a search for a step's saddles with the learned potential PET-MAD (106 atoms): 1,421 s on 16 vCPUs (AMD EPYC).", "rev-vdW-DF2 search for a saddle and its ends in our DFT code, with the learned potential PET-MAD choosing the steps (106 atoms): 1,473 s on 16 vCPUs (AMD EPYC).", "rev-vdW-DF2 relaxation of a slab in our DFT code (96 atoms): 58 s on 16 vCPUs (AMD EPYC).", "rev-vdW-DF2 single point on a slab in our DFT code, with a search for lower electronic states, 3 runs (96 to 106 atoms): 37 to 657 s each on 16 vCPUs (AMD EPYC).", "r²SCAN+rVV10 single point on a slab in our DFT code, with a search for lower electronic states, 2 runs (96 to 106 atoms): 276 to 399 s each on 16 vCPUs (AMD EPYC).", "optB88-vdW single point on a slab in our DFT code, with a search for lower electronic states, 2 runs (96 to 106 atoms): 70 to 134 s each on 16 vCPUs (AMD EPYC).", "RPBE single point on a slab in our DFT code, with a search for lower electronic states, 2 runs (96 to 106 atoms): 52 to 97 s each on 16 vCPUs (AMD EPYC).", "searches for saddles and their ends with a learned potential, and not DFT (106 atoms): 17 s on one shared H100.", "rev-vdW-DF2 force constants of an adsorbate by finite differences in our DFT code, 2 runs (106 atoms): 1,026 to 1,359 s each on 16 vCPUs (AMD EPYC)."]}